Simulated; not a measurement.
{"material": "amorphous Si₆₉B₃₁ oxynitride with 34% N", "family": "silicate glasses and oxynitrides", "design": {"base": "Si", "second": "B", "second_percent": 31, "third": null, "third_percent": 0, "fourth": null, "fourth_percent": 0, "nitrogen": 34}, "nominal_atomic_percent": {"B": 12.03, "N": 20.81, "O": 40.39, "Si": 26.78}, "method": "One cell of this glass, which learned potentials quenched from the melt and DFT then relaxed. One cell's values scatter about the glass's. Springs kept the hot anions from pairing. So fast a quench leaves more disorder than a real glass has, and the composition may really crystallise or unmix. VASP then calculated the cells in r²SCAN+rVV10 at one k-point, without spin. A cell counts as relaxed if no force is over 0.15 eV/Å. A learned potential proposes how the ions follow a strain or a field, and directions in which it slides are pinned. That can leave one cell's modulus a fifth too high. The moduli are Voigt's averages, an upper bound. Neighbours are counted within 1.32 times the cation's usual distance to its three nearest anions, and their means are over the cations. The mean bond length averages each kind of bond's median. The formation energy is from the elements' crystals and molecules, whose runs had their own cutoff and k-meshes, with no correction. The electrons' responses are plain r²SCAN's. The spectrum is of independent electrons on a finer mesh, with the empty bands raised by HSE06's shift. Tauc's line is fitted where α is 30,000 to 200,000 per cm, and no gap is given where it ends well below the cells' lowest transitions. The index is at 633 nm, from ε∞ in a finite field, with that spectrum's dispersion.", "check_against_measurements": {"summary": "Against measurements on dense films and bulk glasses of oxides and oxynitrides, this method's mean error, and its root-mean-square error in a change, were: density 1% low and 5% (45 cases); Young's modulus 18% low and 21% (29 cases); index 1% high and 3% (34 cases); dielectric constant κ 3% low and 37% (76 cases); Tauc gap 13% low and 23% (31 cases, and 1 with no value). Over amorphous materials of all sorts, they were 1% high and 2% for 50 bond lengths, and 1% high and 13% for 53 coordination numbers. No formation energy or thermal conductivity was compared.", "properties": {"density": {"bar": "met", "least_change_taken_as_resolved": "12%"}, "Young's modulus": {"bar": "missed, with an error in a change of 21% (23% among films), against a bar of 11% and 64% for predicting no change", "least_change_taken_as_resolved": "26%"}, "refractive index": {"bar": "missed, with an error in a change of 4.1% among films, against a bar of 3.5% and 19% for predicting no change", "least_change_taken_as_resolved": "7%"}, "dielectric constant κ": {"bar": "missed, with an error in a change of 37% (45% among films), against a bar of 15% and 90% for predicting no change", "least_change_taken_as_resolved": "57%"}, "Tauc gap": {"bar": "missed, with an error in a change of 23%, against a bar of 9% and 39% for predicting no change", "least_change_taken_as_resolved": "26%"}, "mean bond length": {"bar": "missed, with an error in a change of 2.7% among films, against a bar of 2% and 22% for predicting no change", "least_change_taken_as_resolved": "4%"}, "mean coordination number": {"bar": "missed, with an error in a change of 13% (15% among films), against a bar of 10% and 69% for predicting no change", "least_change_taken_as_resolved": "17%"}}}, "caution": "Some of these results are doubtful; see the notes after them.", "atoms_in_the_cell": {"B": 12, "N": 20, "O": 40, "Si": 26}, "density_g_per_cm3": 2.021, "youngs_modulus_gpa": 59.008, "mean_coordination": 3.579, "mean_bond_length_angstrom": 1.605, "formation_energy_ev_per_atom": -2.121, "static_dielectric_constant": 3.839, "refractive_index": 1.541, "tauc_gap_ev": 5.44, "bulk_modulus_gpa": 38.676, "shear_modulus_gpa": 23.684, "electronic_dielectric_constant": 2.337, "hse06_gap_between_levels_at_gamma_ev": 5.499, "failures": [], "structure_from_the_learned_potential": {"cubic_cell_side_angstrom": 11.389, "positions_angstrom": {"B": [[3.156, 4.174, 2.818], [2.105, 4.205, 9.544], [1.84, 5.726, 4.33], [5.184, 5.3, 7.123], [6.986, 10.324, 6.209], [0.458, 5.628, 8.259], [8.91, 2.368, 8.104], [1.539, 0.59, 6.572], [11.059, 7.684, 6.924], [9.239, 0.623, 2.887], [1.64, 8.664, 10.184], [2.09, 1.783, 3.262]], "N": [[6.279, 9.085, 2.883], [6.854, 9.826, 0.309], [7.891, 5.678, 0.484], [0.273, 8.59, 10.617], [0.759, 4.585, 9.073], [4.784, 7.485, 3.994], [4.403, 10.189, 4.907], [8.475, 10.947, 2.231], [6.032, 0.039, 6.576], [3.062, 5.015, 3.987], [8.198, 10.599, 6.951], [2.83, 0.288, 6.014], [3.225, 0.591, 9.815], [5.436, 7.362, 0.903], [6.552, 7.408, 10.083], [10.065, 2.867, 8.314], [5.352, 4.815, 10.88], [0.222, 6.589, 7.454], [10.46, 8.758, 6.503], [5.736, 4.68, 8.079]], "O": [[0.779, 1.848, 3.643], [11.186, 8.02, 3.572], [0.632, 2.13, 10.099], [9.606, 0.941, 4.175], [9.652, 5.988, 2.644], [4.586, 9.497, 10.363], [10.204, 10.688, 0.004], [1.348, 0.972, 7.866], [10.052, 10.094, 8.828], [8.488, 8.173, 1.772], [5.381, 2.418, 9.51], [4.611, 5.947, 6.164], [1.234, 9.142, 1.763], [1.941, 9.568, 4.257], [11.276, 10.723, 3.388], [6.711, 9.181, 5.522], [6.735, 11.205, 9.281], [2.68, 3.081, 8.989], [3.672, 4.766, 1.682], [2.161, 9.505, 9.273], [2.381, 7.894, 11.096], [8.874, 6.044, 9.433], [0.384, 0.485, 5.808], [2.654, 4.862, 10.584], [8.288, 8.214, 8.054], [5.434, 0.679, 0.032], [2.742, 2.882, 2.789], [3.74, 2.678, 0.135], [0.476, 6.664, 1.409], [0.596, 5.522, 3.813], [8.091, 0.853, 11.195], [10.07, 4.038, 10.767], [4.144, 10.188, 7.866], [9.835, 1.368, 1.838], [6.973, 6.357, 2.852], [7.759, 1.84, 7.841], [2.772, 0.572, 3.297], [9.039, 8.427, 10.525], [2.244, 6.787, 5.141], [7.597, 3.821, 9.919]], "Si": [[1.937, 1.615, 9.206], [8.679, 4.865, 10.549], [5.518, 9.056, 4.397], [2.905, 10.846, 4.48], [0.685, 9.341, 3.275], [3.814, 6.359, 4.789], [1.03, 7.98, 0.658], [3.871, 4.294, 0.15], [9.215, 0.269, 0.803], [10.998, 3.341, 9.589], [8.314, 6.543, 1.923], [11.143, 6.55, 2.884], [6.774, 11.334, 10.903], [4.438, 1.595, 10.554], [9.3, 9.411, 7.515], [10.252, 9.471, 10.308], [4.385, 10.965, 6.463], [3.573, 10.3, 9.364], [7.189, 0.305, 7.809], [7.572, 9.551, 1.89], [6.277, 6.189, 11.311], [11.222, 0.68, 4.304], [5.777, 7.454, 2.579], [8.167, 7.521, 9.492], [6.016, 3.919, 9.519], [5.779, 8.624, 11.074]]}}, "structure_relaxed_by_dft": {"cubic_cell_side_angstrom": 11.352, "positions_angstrom": {"B": [[3.153, 4.169, 2.821], [2.092, 4.204, 9.515], [1.838, 5.698, 4.343], [5.178, 5.286, 7.115], [6.966, 10.297, 6.19], [0.442, 5.627, 8.229], [8.88, 2.383, 8.095], [1.523, 0.593, 6.552], [11.035, 7.686, 6.872], [9.203, 0.631, 2.872], [1.64, 8.621, 10.152], [2.063, 1.782, 3.235]], "N": [[6.254, 9.061, 2.868], [6.842, 9.783, 0.298], [7.865, 5.655, 0.487], [0.272, 8.54, 10.584], [0.751, 4.582, 9.044], [4.751, 7.475, 3.981], [4.396, 10.184, 4.875], [8.449, 10.917, 2.21], [6.013, 0.059, 6.551], [3.073, 4.996, 4.004], [8.183, 10.579, 6.924], [2.811, 0.305, 5.98], [3.208, 0.587, 9.799], [5.419, 7.337, 0.889], [6.536, 7.38, 10.03], [10.043, 2.88, 8.27], [5.342, 4.785, 10.836], [0.22, 6.587, 7.413], [10.442, 8.76, 6.432], [5.759, 4.634, 8.035]], "O": [[0.755, 1.844, 3.631], [11.138, 7.974, 3.571], [0.626, 2.126, 10.082], [9.55, 0.958, 4.163], [9.611, 5.939, 2.659], [4.568, 9.473, 10.325], [10.197, 10.654, 0.006], [1.341, 0.963, 7.849], [10.04, 10.065, 8.791], [8.476, 8.136, 1.78], [5.36, 2.389, 9.476], [4.598, 5.966, 6.18], [1.225, 9.1, 1.764], [1.931, 9.532, 4.25], [11.215, 10.679, 3.386], [6.68, 9.15, 5.515], [6.698, 11.149, 9.24], [2.668, 3.078, 8.954], [3.675, 4.768, 1.689], [2.147, 9.463, 9.237], [2.384, 7.843, 11.07], [8.848, 6.01, 9.399], [0.367, 0.481, 5.792], [2.644, 4.854, 10.56], [8.288, 8.189, 8.004], [5.425, 0.672, 0.051], [2.71, 2.889, 2.784], [3.725, 2.67, 0.154], [0.477, 6.615, 1.419], [0.6, 5.478, 3.82], [8.076, 0.854, 11.133], [10.048, 4.018, 10.754], [4.126, 10.17, 7.831], [9.813, 1.378, 1.82], [6.935, 6.331, 2.851], [7.728, 1.847, 7.841], [2.742, 0.567, 3.258], [9.008, 8.399, 10.485], [2.231, 6.776, 5.149], [7.584, 3.786, 9.891]], "Si": [[1.928, 1.614, 9.184], [8.658, 4.839, 10.524], [5.502, 9.036, 4.378], [2.89, 10.818, 4.45], [0.668, 9.298, 3.274], [3.803, 6.35, 4.8], [1.027, 7.93, 0.661], [3.862, 4.289, 0.155], [9.197, 0.277, 0.788], [10.963, 3.337, 9.56], [8.282, 6.507, 1.928], [11.102, 6.499, 2.891], [6.757, 11.289, 10.862], [4.419, 1.583, 10.54], [9.296, 9.391, 7.467], [10.225, 9.437, 10.269], [4.366, 10.954, 6.434], [3.551, 10.271, 9.331], [7.168, 0.312, 7.781], [7.554, 9.513, 1.879], [6.258, 6.164, 11.263], [11.161, 0.681, 4.295], [5.744, 7.429, 2.566], [8.147, 7.492, 9.44], [6.006, 3.883, 9.487], [5.759, 8.592, 11.022]]}}, "notes_on_the_results": {"known_limit": "Over the 6 cells of amorphous Si₆₉B₃₁ oxynitride with 34% N, 13 of the 72 B atoms have only two neighbours. The learned potential's fast quench often leaves such atoms, so boron's coordination here, and the properties that depend on it, needn't be a real glass's."}, "run_times": ["melt and quench on the learned potential PET-MAD-S 1.6 (with VASP's single points, to correct its pressure), 6 runs (98 to 103 atoms): 4,630 to 6,402 s each on 4 vCPUs (AMD EPYC).", "r²SCAN+rVV10 relaxation in VASP, 6 runs (98 to 103 atoms): 289 to 630 s each on 16 vCPUs (AMD EPYC, Intel Xeon).", "r²SCAN response to a field in VASP, 4 runs (98 to 103 atoms): 534 to 1,646 s each on 16 vCPUs (AMD EPYC, Intel Xeon).", "r²SCAN+rVV10 force constants in VASP, 4 runs (98 to 103 atoms): 433 to 680 s each on 16 vCPUs (AMD EPYC, Intel Xeon).", "r²SCAN+rVV10 elastic constants in VASP, 6 runs (98 to 103 atoms): 564 to 1,562 s each on 16 vCPUs (AMD EPYC).", "HSE06 levels in VASP, 4 runs (98 to 103 atoms): 102 to 145 s each on 16 vCPUs (AMD EPYC, Intel Xeon).", "r²SCAN optical spectrum in VASP, 4 runs (98 to 103 atoms): 369 to 843 s each on 16 vCPUs (AMD EPYC, Intel Xeon).", "r²SCAN response to a field in VASP (again, by damped steps, as the Born charges had missed their sum rule), 2 runs (98 to 103 atoms): 918 to 2,119 s each on 16 vCPUs (AMD EPYC, Intel Xeon)."]}